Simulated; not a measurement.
{"formula": "Ag3SnSe2S2", "space_group": "C2", "property": "surface energy and work function", "of": {"face": "(0 0 1)", "terminations": ["half a plane of Ag, with Se at 0.65 Å beneath it as cut", "half a plane of Ag, with Se at 0.65 Å beneath it as cut"]}, "method": {"name": "r²SCAN+rVV10 on a slab", "program": "dft", "known_error": "In our r²SCAN tests, work functions were 0.2 eV too low on average and up to 0.7 (37 faces of 16 crystals), and five elements' mean surface energies within 21% of measurement; compounds' are untested."}, "notes": ["The surface stress is rough: in our test on one face of a metal, it went from 0.8 to 1.9 N/m with the mesh and the thickness.", "The cut leaves half of one plane on each side, and a face that ends in a whole plane can have very different values.", "The cut breaks 7.9 Ag–Se (2.61 to 2.62 Å) and 2.6 Ag–S (2.50 Å) bonds per nm², for the two new faces together.", "The slab's two sides end in the same planes, but their atoms may lie differently, so its energy and stress are their means, and any pair of numbers has one for each.", "The slab is bare and stoichiometric. A learned potential (PET-OMat) chose its cut and starting positions, from which r²SCAN+rVV10 relaxed it, with its middle held. A reconstruction may have been missed, and no other thickness was tried.", "The values leave out spin–orbit coupling."], "caution": "Some of these results are doubtful; see the notes after them.", "structure": {"cell": {"a": 13.087, "b": 5.824, "c": 5.854, "beta": 116.39}, "sites": [["Ag", "2a", 0, 0, 0], ["Ag", "4c", 0.2497, 0.0133, 0.7213], ["Sn", "2b", 0, 0.5169, 0.5], ["Se", "4c", 0.1281, 0.266, 0.8755], ["S", "4c", 0.1193, 0.7558, 0.3771]], "relaxed_in": "r²SCAN+rVV10", "starting_structure": "a calculated one from the Open Quantum Materials Database", "slab": {"atoms": 48, "thickness_A": 15.7, "surface_cell": {"a": 7.16, "b": 10.92, "gamma": 77.2}}}, "values": {"mean_surface_energy_J_per_m2": 0.45, "work_function_eV": [5.85, 5.9], "mean_tensile_surface_stress_averaged_over_directions_N_per_m": 0.2, "outer_atoms_move_out_from_slab_middle_A": [{"Ag": -1.17}, {"Ag": -1.18}]}, "ground_state": {"method": "r²SCAN+rVV10", "program": "dft", "energy_above_hull_meV_per_atom": 63, "magnetic_order": "none"}, "notes_on_the_results": {"notes": ["Relaxing moves Ag atoms by up to 1.4 Å, so the values are of a face that has rearranged, and may no longer end as it was cut.", "Another cut of this face gives 0.44 J/m², as the mean of its two sides.", "Another cut of this face gives 0.45 J/m²."]}, "run_times": {"this_property": ["The learned potential PET-OMat, first guess at the structure, which DFT may not use (8 atoms): 11 s on 4 vCPUs (AMD EPYC).", "The learned potential PET-OMat, screening and relaxations of candidate slabs, 3 runs (at most 112 atoms): from 67 s (1 face) to 7.2 min (15 faces) on 16 vCPUs (AMD EPYC), summing to 10 min.", "r²SCAN+rVV10 relaxation in a fixed cell, 7 runs (cell with vacuum): from 73 s (24 atoms, 49 k-points, 6 steps) to 4.3 min (48 atoms, 24 k-points, 7 steps) on 16 vCPUs (AMD EPYC), summing to 18 min.", "r²SCAN+rVV10 single point, 14 runs: from 22 s (8 atoms, 1,040 k-points) to 3.2 min (48 atoms, 40 k-points, cell with vacuum) on 16 vCPUs, summing to 22 min.", "Together these used 13 vCPU-hours.", "These runs were for 7 cuts of its faces together."]}}